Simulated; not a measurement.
{"formula": "Ca2RuAl3", "space_group": "R-3m", "property": "plasma frequency and Fermi velocity", "method": {"name": "r²SCAN", "program": "The DFT code and BoltzTraP2 26.3.1", "known_error": "In our tests on 28 metals, its plasma frequencies missed the measured ones by 13% in the median and were mostly too high, most of all in the magnets Fe and FeSn, at 1.7 and 2.6 times the measured."}, "notes": ["BoltzTraP2 interpolated the bands from 189 irreducible k-points. The sums over the Fermi surface are at 300 K, without spin–orbit coupling. The plasma frequency is Drude's, unscreened. All electrons are taken to have one mean free path λ, which isn't calculated. Correlations that make electrons heavier are left out.", "These are the figures of the magnetic order that is given, and can change much with that order."], "caution": "The crystal's structure or ground state is in some doubt; see the notes after the results.", "structure": {"cell": {"a": 5.559, "c": 13.191}, "sites": [["Ca", "6c", 0, 0, 0.3723], ["Ru", "3a", 0, 0, 0], ["Al", "9d", 0.5, 0, 0.5]], "relaxed_in": "r²SCAN", "starting_structure": "a calculated one from the Alexandria database"}, "values": {"plasma_frequency_eV": 4.05, "rms_fermi_velocity_1e5_m_per_s": 4.47, "resistivity_times_mean_free_path_1e-16_ohm_m2": 14.5, "lowest_plasma_frequency_eV": 3.75, "highest_plasma_frequency_eV": 4.6, "resistivity_times_mean_free_path_along_best_axis_1e-16_ohm_m2": 11.4, "resistivity_times_mean_free_path_along_worst_axis_1e-16_ohm_m2": 16.9, "spin_polarisation_of_current_percent": 18}, "ground_state": {"method": "r²SCAN", "program": "dft", "energy_above_hull_meV_per_atom": 107, "magnetic_order": "ferromagnetic"}, "notes_on_the_results": {"notes": ["The plasma frequency is 3.75 eV in the ab plane and 4.60 along c, with a root mean square of 4.05.", "The resistivity times λ is 16.9 × 10⁻¹⁶ Ω m² in the ab plane and 11.4 along c, with a harmonic mean of 14.5.", "The mean plasma frequency is 3.11 eV for the majority spin and 2.60 eV for the minority spin, which add in squares. In these sums the two spins have 0.28 and 0.34 states per eV and atom, with root-mean-square velocities of 5.09 and 3.88 × 10⁵ m/s. With one relaxation time, the current's spin polarisation is 18%, in favour of the majority spin.", "The remaining notes are on the crystal's structure and ground state.", "DFT often gives a metal weak moments that the real one lacks, so this one's may not be real.", "The ground state leaves out spin–orbit coupling, which is strong on Ru, and can change or remove the moments, and with them the order and any gap."]}, "run_times": {"this_property": ["r²SCAN single point with band energies, 3 runs (6 atoms, 9×9×9 k-mesh, spin-polarised): from 10 s (bands at 77 k-points) to 22 s (bands at 320 k-points) on 16 vCPUs (Intel Xeon), summing to 44 s.", "BoltzTraP2, band interpolation and Boltzmann transport, 2 runs (6 atoms, 7 bands): 5 s (77 irreducible k-points) and 6 s (189 irreducible k-points) on 4 vCPUs (AMD EPYC).", "Together these used 12 vCPU-minutes."]}}